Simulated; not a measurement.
{"formula": "VMn2Fe", "space_group": "F-43m", "property": "relaxed structure and formation energy", "method": {"name": "r²SCAN", "program": "dft", "known_error": "On magnetic metals in our tests, it missed measured formation enthalpies by 0.08 eV per atom and volumes by 2% on average. Its competing phases and elements may have used any of our builds. Put on one zero, their energies agreed within 0.13 meV per atom in nine of ten, but about one magnetic run in fifty ended in another state."}, "notes": ["A learned potential took the relaxation's first steps, and DFT finished it. No distortion of lower symmetry was looked for, except any that an order of spins or orbitals brings, so the crystal may be unstable against one.", "The hull is built from a list of measured and predicted phases of these elements, in the same method. Most of those were relaxed by a learned potential and then loosely by DFT, which in a few left the potential's cell as it was.", "In our tests the cohesive energies of 22 transition metals missed by 0.4 eV per atom on average, and a compound carries its elements' errors in proportion.", "The states at the Fermi level are averaged over about 0.1 eV.", "A label such as Mn1 counts that element's sites, in the structure's order.", "The formation energy is relative to bcc V, antiferromagnetic δ-Mn (lower in r²SCAN than its usual form) and ferromagnetic bcc Fe.", "Our list of phases has no other structure of this formula, so none was compared.", "r²SCAN puts the magnetic metals Cr, Fe and Co too low in energy beside many of their compounds, so one that has been made can seem unstable, most of all where that element is among its competing phases. In our tests, the formation energies of CoSb, Co₂P, Zr₂Co, HfCo₂, FeGe, FeSi and Cr₃Si lay about 0.1 to 0.2 eV per atom above measured ones, but those of Pt's alloys with Cr or Fe (CrPt₃, FePt, FePt₃ and Fe₃Pt) lay about as far below.", "r²SCAN can give a metal moments that are too large, or that the real one lacks, and can choose the wrong order.", "r²SCAN's large moments on Mn made several metals' volumes over 5% too large in our tests."], "values": {"formation_energy_eV_per_atom": -0.005, "energy_above_hull_meV_per_atom": 121, "cohesive_energy_eV_per_atom": 3.95, "band_gap_eV": 0.0, "states_at_fermi_level_per_eV_per_atom": 0.97, "unenhanced_sommerfeld_coefficient_mJ_per_K2_per_mol_of_atoms": 2.28, "density_g_per_cm3": 6.55, "volume_Å3_per_atom": 13.73, "magnetic_order": "ferrimagnetic", "kind_of_order_is_decided_in_this_method": true, "net_moment_μB_per_formula_unit": 7.22, "dimensions_of_bonding": 3, "is_polar": false, "nearest_neighbours_Å": {"Mn–Mn": 2.61, "V–Fe": 2.61, "V–Mn": 2.61}, "neighbours": {"V": "10 Mn (4 at 2.61 and 6 at 3.02 Å) and 4 Fe at 2.61 Å", "Mn1": "4 Mn at 2.61 Å, 4 Fe at 2.61 Å and 6 V at 3.02 Å", "Mn2": "4 Mn at 2.61 Å, 4 V at 2.61 Å and 6 Fe at 3.02 Å", "Fe": "4 V at 2.61 Å and 10 Mn (4 at 2.61 and 6 at 3.02 Å)"}, "lowest_mixture_of_other_formulas": [{"formula": "VMn2", "space_group": "I4/mmm", "share_of_atoms": 0.643, "formation_energy_eV_per_atom": -0.161, "structure_is_by_analogy": true}, {"formula": "VFe7", "space_group": "I4/mmm", "share_of_atoms": 0.286, "formation_energy_eV_per_atom": -0.08, "structure_is_from": "our own calculations"}, {"formula": "Mn", "share_of_atoms": 0.071}], "energy_above_that_mixture_meV_per_atom": 121}, "structure": {"cell": {"a": 6.035}, "sites": [["V", "4a", 0, 0, 0], ["Mn", "4b", 0.5, 0.5, 0.5], ["Mn", "4c", 0.25, 0.25, 0.25], ["Fe", "4d", 0.75, 0.75, 0.75]], "relaxed_in": "r²SCAN", "before_relaxation": {"source": "a calculated one from the Open Quantum Materials Database", "space_group": "F-43m", "cell": {"a": 5.665}, "sites": [["V", "4a", 0, 0, 0], ["Mn", "4b", 0.5, 0.5, 0.5], ["Mn", "4c", 0.25, 0.25, 0.25], ["Fe", "4d", 0.75, 0.75, 0.75]]}}, "run_times": {"relaxation_and_ground_state": ["The learned potential PET-OMat, first guess at the structure, which DFT may not use (4 atoms): 11 s on 4 vCPUs (AMD EPYC).", "r²SCAN single point, 2 runs (4 atoms, spin-polarised): 9 s (6×6×6 k-mesh) and 9 s (9×9×9 k-mesh, light settings) on 4 vCPUs (AMD EPYC).", "r²SCAN relaxation, 2 runs (4 atoms, 9×9×9 k-mesh, spin-polarised): 9 s (2 steps) and 16 s (7 steps) on 4 vCPUs (AMD EPYC).", "r²SCAN relaxation, 2 runs (spin-polarised): 12 s (4 atoms, 16×16×16 k-mesh, 5 steps) and 12 s (8 atoms, 392 k-points, 7 steps) on 16 vCPUs (AMD EPYC).", "r²SCAN single point, 20 runs (spin-polarised, light settings): from 5 s (4 atoms, 9×9×9 k-mesh) to 30 s (8 atoms, 512 k-points) on 4 vCPUs (AMD EPYC), summing to 4.6 min.", "r²SCAN single point (8 atoms, 2,048 k-points, spin-polarised): 22 s on 16 vCPUs (Intel Xeon).", "r²SCAN single point with band energies (4 atoms, 16×16×16 k-mesh, bands at 132 k-points, spin-polarised): 23 s on 4 vCPUs (AMD EPYC).", "Together these used 36 vCPU-minutes."]}}